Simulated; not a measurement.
{"formula": "Ga4Sb3As", "space_group": "I-42m", "property": "point defect", "of": {"defect": "Sb on As's site"}, "method": {"name": "DD-RSH-CAM supercell at one k-point, with the atoms held where r²SCAN+rVV10 left them after a search in PBEsol, and corrected for its size", "program": "VASP 6.6.1, with our DFT code for the band gap and the permittivities, and pydefect 0.10.1 for the correction", "known_error": "This sort of defect wasn't checked systematically, but donors' levels deeper than 0.1 eV were 0.4 eV from measured ones on average, and anion vacancies' 0.2 eV."}, "notes": ["Those differ slightly, which adds to the error of any difference between the runs, and can by itself fail a check.", "Charges from +2 to −2 were calculated, in a supercell of 48 atoms whose images lie 11.2 Å apart. There, at one mean-value k-point, away from Γ, VASP relaxed 13 defect structures with PBEsol, and then, with r²SCAN+rVV10, the best at each charge that the defect held. A relaxation stops, often at its first step in the second functional, once it is predicted to gain under 4 meV more in the first or 8 meV in the second, and that gain is counted. One that runs out of steps may have up to 50 meV left. The size correction (after Kumagai and Oba) uses a static permittivity of 14.6, from our DFT code's perturbation theory with r²SCAN. That functional gives this crystal a direct gap of only 0.52 eV, so the permittivity is a rough one, from a coarse k-mesh that avoids the points of high symmetry.", "An electron that might trap itself beside it wasn't sought. Only the nearest neighbours are listed, so longer bonds may be left out.", "The remaining notes are on the crystal's structure and ground state.", "Without spin–orbit coupling, a narrow gap in r²SCAN+rVV10 of a compound of Sb, Te, Hg or Tl can be too wide as well as too narrow.", "With spin–orbit coupling a gap in r²SCAN+rVV10 is usually too narrow, so it needn't be nearer the real one than the gap without."], "structure": {"cell": {"a": 5.991, "c": 11.97}, "sites": [["Ga", "8i", 0.2371, 0.2371, 0.3794], ["Sb", "2a", 0, 0, 0], ["Sb", "4d", 0, 0.5, 0.25], ["As", "2b", 0, 0, 0.5]], "relaxed_in": "r²SCAN+rVV10", "starting_structure": "a calculated one from the Open Quantum Materials Database"}, "values": {"host_band_gap_eV": 0.94, "stable_charges": [0], "transition_levels": []}, "ground_state": {"method": "r²SCAN+rVV10", "program": "our DFT code", "energy_above_hull_meV_per_atom": 15, "magnetic_order": "none"}, "notes_on_the_results": {"notes": ["VASP then ran DD-RSH-CAM on one of the defect's structures and on the perfect cell, with the atoms held. Those are the states that were stable in r²SCAN or might become so, and the hybrid hasn't tested any other charge. The valence-band top is the perfect cell's highest level, moved by r²SCAN's step from its k-point to the true top, and the gap of 0.9 eV is DD-RSH-CAM's by our DFT code. These values leave out spin–orbit coupling, which narrows the ground state's gap by 0.19 eV. DD-RSH-CAM's share of exact exchange falls from 100% at short range to 7% at long range, which is the inverse of the crystal's electronic permittivity, and is half way between at 0.4 Å.", "The defect is neutral at every Fermi level, with no level found in the gap. No positive state was found to be stable in the gap. No negative state was found to be stable in the gap.", "Counting from the valence-band top, the study from r²SCAN+rVV10's energies, in HSE06's gap of 0.9 eV, has no level in the gap.", "At a charge of 0, it has 4 Ga at 2.61 Å, where As had 4 Ga at 2.47 Å."]}, "run_times": {"this_property": ["Our DFT code, r²SCAN DFPT permittivity and Born charges with their ground state (8 atoms, 200 k-points, further k-points of its own for the field's response): 71 s on 16 vCPUs (AMD EPYC).", "Our DFT code, RPA@r²SCAN dielectric matrix at one q-point with its ground state (8 atoms, 4 k-points, 896 empty bands, 150 eV screening cutoff): 16 s on 16 vCPUs (AMD EPYC).", "Our DFT code, DD-RSH-CAM single point (8 atoms, 75 k-points): 37 s on 16 vCPUs (AMD EPYC).", "Our DFT code, DD-RSH-CAM's screened stand-in single point with band energies (8 atoms, 75 k-points, bands at 1 k-point): 57 s on 16 vCPUs (AMD EPYC).", "Our DFT code, r²SCAN single point, 2 runs (8 atoms): 8 s (75 k-points) and 8 s (200 k-points) on 4 vCPUs (Intel Xeon 6975P-C).", "Our DFT code, r²SCAN single point with band energies, 3 runs (8 atoms): from 7 s (147 k-points, bands at 3 k-points) to 19 s (147 k-points, bands at 70 k-points) on 4 vCPUs, summing to 34 s.", "Our DFT code, HSE06 single point with band energies (8 atoms, 75 k-points, bands at 1 k-point): 43 s on 16 vCPUs (AMD EPYC).", "Our DFT code, r²SCAN DFPT permittivity and Born charges with their ground state (8 atoms, 75 k-points): 12 min on 4 vCPUs (AMD EPYC).", "Our DFT code, r²SCAN DFPT Γ-point phonons with their ground state (8 atoms, 75 k-points): 5.8 min on 16 vCPUs (AMD EPYC).", "pydefect, finite-size charge corrections, 12 runs: 2 s each on 4 vCPUs (AMD EPYC), summing to 24 s.", "Its runs, timed or not, include those on the perfect crystal, and the semilocal search for the defect's structures."]}}